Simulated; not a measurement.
{"formula": "Bi2Cu2O2TeSe", "space_group": "P4mm", "property": "spin–orbit splittings at the band edges", "method": {"name": "r²SCAN with spin–orbit coupling", "program": "dft", "known_error": "In our tests on 11 semiconductors with no atom heavier than tellurium, r²SCAN's split-off energies were typically 5% under the measured ones (in Carrier and Wei, arXiv:cond-mat/0403409), while its gaps are usually too narrow, and its spin splittings have had only one test against measurement (Sakano et al., arXiv:1205.3005)."}, "notes": ["The bands, and so the gap, were made self-consistent with spin–orbit coupling, with no atom moved.", "The remaining notes are on the crystal's structure and ground state.", "r²SCAN puts Cu's and Ag's filled d levels too high, so such a compound's gap is typically 0.6 to 1.1 eV too narrow, and can close.", "With spin–orbit coupling a gap in r²SCAN is usually too narrow, so it needn't be nearer the real one than the gap without."], "structure": {"cell": {"a": 3.973, "c": 9.343}, "sites": [["Bi", "1a", 0, 0, 0], ["Bi", "1b", 0.5, 0.5, 0.2642], ["Cu", "2c", 0.5, 0, 0.6536], ["O", "2c", 0.5, 0, 0.1286], ["Te", "1a", 0, 0, 0.4628], ["Se", "1b", 0.5, 0.5, 0.8128]], "relaxed_in": "r²SCAN", "starting_structure": "a calculated one from the Open Quantum Materials Database"}, "values": {"r²SCAN_gap_without_the_coupling_eV": 0.18, "r²SCAN_gap_with_the_coupling_eV": 0.0}, "ground_state": {"method": "r²SCAN", "program": "dft", "energy_above_hull_meV_per_atom": 24, "magnetic_order": "none"}, "notes_on_the_results": {"notes": ["With the coupling any gap is under 0.05 eV in this functional, so there are no band edges to tell of.", "HSE06 with the coupling keeps a gap, of 0.25 eV."]}, "run_times": {"this_property": ["r²SCAN+SOC single point with band energies (8 atoms, 100 k-points, with a search for the band edges over many further k-points): 30 s on 16 vCPUs (AMD EPYC)."]}}